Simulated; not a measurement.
{"formula": "CaFe4Sb12", "space_group": "Im-3", "property": "the elastic constants, and the bulk, shear and Young's moduli, in a hybrid", "method": {"name": "small strains in a hybrid, starting from the crystal as relaxed in r²SCANh", "program": "dft", "run_in": "r²SCANh", "by_quantity": ["elastic constant C₁₁, elastic constant C₁₂, elastic constant C₁₃, elastic constant C₃₃, elastic constant C₄₄, elastic constant C₆₆, isotropic Poisson's ratio, isotropic shear modulus, isotropic Young's modulus: r²SCANh; perhaps far from converged in the k-mesh"], "in_general": "The crystal is strained slightly along each independent direction, in the hybrid that relaxed it and its own magnetic order. Each cell's atoms are relaxed on a coarse k-mesh, and r²SCAN's change of stress on a fine one corrects for that, except in a magnetic or correlated insulator, or where a strain nearly closes r²SCAN's gap. The moduli are Hill's means at 0 K. The DFT code relaxes the crystal and each strained cell's atoms, and gives the stresses. Our own scripts combine them and fit the constants.", "caveats": ["A hybrid's shear constants of a metal may be far from converged on this k-mesh, and any instability may be the mesh's. In one test in PBE0, C₁₁ − C₁₂ ran from −29 to +86 GPa over five meshes.", "Those differ slightly, which adds to the error of any difference between the runs, and can by itself fail a check."]}, "caution": "Some of these results are doubtful; see the notes after them.", "structure": {"cell": {"a": 9.228}, "sites": [["Ca", "2a", 0, 0, 0], ["Fe", "8c", 0.25, 0.25, 0.25], ["Sb", "24g", 0, 0.1576, 0.338]], "relaxed_in": "r²SCANh", "starting_structure": "a calculated one from the Materials Project"}, "values": {"bulk_modulus_in_GPa": 66, "shear_modulus_in_GPa": 53, "Young's_modulus_in_GPa": 126}, "notes_on_the_results": {"notes": ["The DFT code strained the relaxed crystal in r²SCANh. Its largest moment is 1.93 μB. Its stresses are corrected for a coarse k-mesh by runs of r²SCAN. r²SCAN has next to no gap there, so that correction is rough. With unscreened exchange a metal's shear constants may be further off. In our tests of HSE06 on six metals, a third fewer k-points along each axis of the coarse mesh moved the bulk modulus by up to 1% and the shear modulus by up to 17%. None of the six had moments, and a magnet's moduli may move more. HSE06 is poor for d metals. In a magnetic alloy or element, r²SCANh has several states of the d orbitals, and one of lower symmetry may lie below this one. In our tests in HSE06 one did in four of eight such metals, by 0.04 to 0.21 eV per atom.", "Elastic constants in GPa (atoms relaxed under strains of about 2%): C₁₁ = 164, C₁₂ = 17.6, C₄₄ = 43.0.", "A polycrystal, by Hill's mean: bulk modulus 66.5 GPa, shear modulus 53.3 GPa, Young's modulus 126 GPa, Poisson's ratio 0.18.", "Held at r²SCANh's lattice and not its own, and with its atoms relaxed, r²SCAN gives a bulk modulus of 69.0 GPa and a shear modulus of 53.2 GPa."], "on_the_method": {"caveats": ["The DFT code strained the relaxed crystal in r²SCANh. Its largest moment is 1.93 μB. Its stresses are corrected for a coarse k-mesh by runs of r²SCAN.", "r²SCAN has next to no gap there, so that correction is rough. With unscreened exchange a metal's shear constants may be further off. In our tests of HSE06 on six metals, a third fewer k-points along each axis of the coarse mesh moved the bulk modulus by up to 1% and the shear modulus by up to 17%.", "None of the six had moments, and a magnet's moduli may move more. HSE06 is poor for d metals. In a magnetic alloy or element, r²SCANh has several states of the d orbitals, and one of lower symmetry may lie below this one. In our tests in HSE06 one did in four of eight such metals, by 0.04 to 0.21 eV per atom."]}}, "run_times": {"this_calculation": ["r²SCAN relaxation in a fixed cell for the elastic constants, 3 runs (34 atoms, 5×5×5 k-mesh, spin-polarised, 5 steps): 6.9 to 19 min each on 16 vCPUs, summing to 35 min.", "r²SCANh relaxation in a fixed cell for the elastic constants, 3 runs (34 atoms, 2×2×2 k-mesh, spin-polarised): from 13 min (3 steps) to 54 min (4 steps) on 32 vCPUs (AMD EPYC), summing to 1.9 h.", "r²SCAN single point for the elastic constants, 3 runs (34 atoms, 2×2×2 k-mesh, spin-polarised): 42 to 68 s each on 4 vCPUs (Intel Xeon), summing to 3.0 min.", "r²SCAN single point for the elastic constants, 3 runs (34 atoms, 5×5×5 k-mesh, spin-polarised): 41 s to 2.1 min each on 16 vCPUs (AMD EPYC), summing to 4.9 min.", "Together these used 73 vCPU-hours."]}}